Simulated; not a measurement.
{"formula": "C11H11NO2", "space_group": "P2_1/m", "property": "band gap", "method": {"name": "HSE06, without phonons or spin–orbit coupling, but for the values that name the coupling", "program": "dft", "known_error": ""}, "notes": ["Coordinates of k are in the reciprocal axes of the conventional cell."], "structure": {"cell": {"a": 6.313, "b": 6.62, "c": 10.704, "beta": 94.79}, "sites": [["C", "2e", 0.0281, 0.25, 0.0098], ["C", "2e", 0.6009, 0.25, 0.9236], ["C", "2e", 0.6589, 0.25, 0.0518], ["C", "2e", 0.7551, 0.25, 0.8384], ["C", "2e", 0.7947, 0.25, 0.3365], ["C", "2e", 0.8735, 0.25, 0.0965], ["C", "2e", 0.9375, 0.25, 0.2308], ["C", "2e", 0.9615, 0.25, 0.4466], ["C", "2e", 0.969, 0.25, 0.8826], ["C", "4f", 0.3421, 0.5594, 0.6559], ["H", "2e", 0.0887, 0.25, 0.8158], ["H", "2e", 0.1942, 0.25, 0.0442], ["H", "2e", 0.4339, 0.25, 0.8905], ["H", "2e", 0.5361, 0.25, 0.1165], ["H", "2e", 0.7122, 0.25, 0.7383], ["H", "4f", 0.2473, 0.077, 0.663], ["H", "4f", 0.4074, 0.5593, 0.5648], ["H", "4f", 0.474, 0.5605, 0.7281], ["O", "2e", 0.1574, 0.25, 0.4031], ["O", "2e", 0.938, 0.25, 0.5572], ["N", "2e", 0.1369, 0.25, 0.2687]], "relaxed_in": "r²SCAN+rVV10", "starting_structure": "a measured one from the Crystallography Open Database"}, "values": {"band_gap_eV": 3.9, "gap_type": "indirect", "valence_top_at": "zone-boundary point k = (0, 0, 0.5)", "conduction_bottom_at": "zone-boundary point k = (0.5, 0, 0)", "least_direct_gap_eV": 3.97, "least_direct_gap_at": "zone-boundary point k = (0.5, 0, −0.5)", "band_gap_with_spin_orbit_eV": 3.9}, "ground_state": {"method": "r²SCAN+rVV10", "program": "dft", "energy_above_hull_meV_per_atom": 237, "band_gap_eV": 3.12, "magnetic_order": "none"}, "notes_on_the_results": {"notes": ["Spin–orbit coupling doesn't change the gap in r²SCAN on this structure, and so is taken not to change HSE06's.", "The remaining notes are on the crystal's structure and ground state.", "Its volume ends 9% smaller and its cell's b ends 6% shorter than in the measured structure from which it began. The calculation leaves out thermal and zero-point expansion."]}, "run_times": {"this_property": ["HSE06 single point with band energies (50 atoms, 12 k-points, bands at 6 k-points): 42 s on 16 vCPUs (Intel Xeon).", "r²SCAN single point, 2 runs (50 atoms): 4 s (24 k-points) and 15 s (90 k-points) on 16 vCPUs.", "r²SCAN single point with band energies, 3 runs (50 atoms, 24 k-points): from 7 s (bands at 10 k-points) to 56 s (bands at 74 k-points) on 16 vCPUs (Intel Xeon), summing to 83 s.", "r²SCAN+SOC single point with band energies (50 atoms, 24 k-points, with a search for the band edges over many further k-points): 20 s on 16 vCPUs (Intel Xeon).", "Together these used 44 vCPU-minutes.", "Of these, the runs added for a study of the band edges with spin–orbit coupling (methods run: r²SCAN, r²SCAN+SOC) used 33 vCPU-minutes.", "A calculation may also rest on runs that weren't added for it."]}}